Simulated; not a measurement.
{"formula": "GaAlCl4", "space_group": "Pnna", "property": "lattice thermal conductivity", "of": {"temperature_K": 600}, "method": {"name": "the phonons' Boltzmann equation with three-phonon, four-phonon and isotope scattering, and wave-like tunnelling between branches, on forces from r²SCAN+rVV10", "program": "The DFT code, phono3py 4.13 and FourPhonon 1.3, with our own scripts for the force constants", "known_error": "In our tests near 300 K, some in PBEsol, crystals that were too anharmonic for this method or had imaginary modes came out at 0.3 to 4 times the measured value."}, "notes": ["The crystal is taken as perfectly ordered, and any mixing of its elements on one kind of site, as in a solid solution, would usually lower the conductivity, and greatly if their masses differ widely.", "An element's sites are numbered in the order in which the structure lists them.", "Wavevectors q are in the reciprocal axes of the conventional cell.", "The remaining notes are on the crystal's structure and ground state.", "The gap of a halide in r²SCAN+rVV10 is typically 25 to 35% too narrow, by our tests."], "caution": "Some of these results are doubtful; see the notes after them.", "values": {"conductivity_W_per_m_K": null}, "structure": {"cell": {"a": 7.114, "b": 9.401, "c": 9.388}, "sites": [["Ga", "4d", 0.1673, 0.25, 0.25], ["Al", "4c", 0.25, 0, 0.6826], ["Cl", "8e", 0.0093, 0.0443, 0.8138], ["Cl", "8e", 0.1685, 0.6786, 0.9466]], "relaxed_in": "r²SCAN+rVV10", "starting_structure": "a calculated one from the Materials Project"}, "ground_state": {"method": "r²SCAN+rVV10", "program": "dft", "energy_above_hull_meV_per_atom": 30, "magnetic_order": "none"}, "notes_on_the_results": {"notes": ["The conductivity isn't settled, since at 600 K the calculated widths of its phonons are on average 39.3% of their frequencies, counting none as over 100%, and we trust this perturbation theory only up to 8%. Without four-phonon scattering, whose calculated rates are unsure once they are so high, the mean width would be 14.8%. The fitted force constants give no imaginary phonon.", "The solution itself came to 0.31 W/(m K), as a mean over directions. That and the figures below may be far off, and count as no values. In our tests, crystals that were too anharmonic mostly came out at 0.4 to 0.9 times their measured conductivities, but CuI at 4 times. The force constants were fitted to the forces in 58 randomly displaced supercells, with Born charges found by perturbation theory with r²SCAN.", "By direction, the solution came to 0.32 W/(m K) along a, 0.33 along b and 0.28 along c.", "The heat capacity is 1.54 MJ/(m³ K). In displacements as large as classical thermal motion's, the cubic forces are 29% of the harmonic ones. The strongest bonds set that figure, which says little of a loosely held atom. Over all the modes, most of which carry little heat, the phonons' widths are on average 39.3% of their frequencies, and would be 14.8% without four-phonon scattering. Four-phonon collisions make 47% of the scattering of those that carry the heat.", "Half of the heat is carried by phonons below 26 cm⁻¹, and nine tenths below 173, in a spectrum that reaches 528 and whose widest gap runs from 197 to 342. Half is carried by free paths of over 0.78 nm, in modes that hold 1.1% of the heat capacity. Half is carried by phonons that are faster than 1.3 km/s, and half by those that live longer than 0.56 ps. These medians follow whichever modes still carry the heat, so more scattering can raise them.", "By frequency, in steps of 50 cm⁻¹ from zero, the shares of the heat are 72, 12, 3, 5, 0, 0, 0, 0, 0 and 5%, with 3% above 500. By branch, counted from the lowest at each wavevector, the first 6 carry 21, 24, 13, 6, 2 and 1%, and the other 66 together 33%.", "These are the 8 modes with the largest shares of the heat on this mesh of 175 wavevectors, each with its number of equivalent wavevectors, its frequency, speed and lifetime, and their joint share: branch 3 at q = (0, 1/5, 0), ×2, 22 cm⁻¹, 2.9 km/s, 1.7 ps, 4.8%; branch 2 at q = (0, 1/5, 0), ×2, 14 cm⁻¹, 1.9 km/s, 2.9 ps, 3.5%; branch 2 at q = (1/7, 1/5, 0), ×4, 17 cm⁻¹, 1.5 km/s, 2.5 ps, 3.2%; branch 4 at q = (0, 0, 1/5), ×2, 22 cm⁻¹, 2.9 km/s, 1.0 ps, 2.8%; branch 1 at q = (1/7, 1/5, 1/5), ×8, 19 cm⁻¹, 1.4 km/s, 1.1 ps, 2.4%; branch 2 at q = (1/7, 1/5, 1/5), ×8, 21 cm⁻¹, 1.7 km/s, 0.81 ps, 2.3%; branch 1 at q = (0, 1/5, 1/5), ×4, 16 cm⁻¹, 1.8 km/s, 1.1 ps, 2.1%; branch 2 at q = (1/7, 0, 1/5), ×4, 19 cm⁻¹, 1.8 km/s, 1.2 ps, 2.0%. The modes nearest Γ also stand for the longer waves that the mesh misses, so their shares, and those of the lowest frequencies, depend on the mesh. The four-phonon rates are sampled at random, so the lifetime and share of a mode that is scattered mostly that way can be far off.", "It would be 17% higher without four-phonon scattering, the same with one isotope of each element, and the same by relaxation times. Tunnelling between modes gives 86% of it, or 0.27 W/(m K), which is left out of the shares of the heat above. Our own correction for the longest sound waves, which phono3py's mesh samples poorly, gives 2% of the conductivity. In grains of 100 nm, whose walls scatter every phonon, it is 0.31 W/(m K), or 100% as much. That includes 0.27 W/(m K) of tunnelling, which was calculated again with the walls' scattering added to the modes' widths. Of the heat in those grains, tunnelling aside, half is carried below 26 cm⁻¹ and nine tenths below 175, and the lowest three branches carry 58%. With tunnelling, the conductivity within such a grain is 0.32 W/(m K) along a, 0.33 along b and 0.28 along c. Tunnelling isn't calculated again for the mean values without four-phonon scattering and with one isotope of each element, but is held at 0.27 W/(m K).", "By the fitted force constants, the lowest optical mode at Γ is 23 cm⁻¹, moving the atoms mostly along b, with 51% of its kinetic energy on Cl (26% on Cl1 and 25% on Cl2) and 41% on Ga; and the lowest mode of the waves that double the cell, at q = (0, 0, 1/2), is 16 cm⁻¹, moving the atoms mostly along b, with 57% of its kinetic energy on Cl (29% on Cl2 and 28% on Cl1), 32% on Ga and 10% on Al. Under 40 cm⁻¹ the fit can be off by tens of cm⁻¹, and can hide a weak instability. A mode can be low because its atoms are heavy, so these shares needn't show which atom is held most loosely.", "At 600 K its phonons are strongly damped. Heat then also shifts their frequencies, which is left out, and can change the value by a third or more.", "In its harmonic spectrum, by frozen waves, a mode at Γ or on the zone's boundary is too soft, beside the calculation's noise, to be sure of its frequency or that it's real.", "The remaining notes are on the crystal's structure and ground state.", "The crystal's relaxation began in space group P2_1/c with 24 atoms in the primitive cell, and ended within 0.03 Å of the higher symmetry of space group Pnna."]}, "run_times": {"this_property": ["Drawing of randomly displaced supercells: 2 s on 4 vCPUs (AMD EPYC).", "r²SCAN+rVV10 single point, 60 runs: from 7 s (72 atoms, 2 k-points) to 32 s (120 atoms, 4 k-points) on 16 vCPUs (AMD EPYC), summing to 14 min.", "r²SCAN+rVV10 single point, 2 runs (72 atoms, 1 k-point): 18 to 20 s each on 4 vCPUs (AMD EPYC).", "r²SCAN DFPT permittivity and Born charges with their ground state (24 atoms, 16 k-points, further k-points of its own for the field's response): 21 s on 16 vCPUs (AMD EPYC).", "phono3py and FourPhonon, phonon Boltzmann transport with three-phonon scattering and randomly sampled four-phonon processes, after a fit of force constants to given forces (24 atoms, 175 three-phonon q-points): 3.8 min on 16 vCPUs (AMD EPYC).", "Together these used 4.8 vCPU-hours."]}}